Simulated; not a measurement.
{"formula": "La4Sb3Se", "space_group": "P2/c", "property": "orbital make-up of the electronic states", "method": {"name": "r²SCAN+rVV10, with Löwdin's projections of the states", "program": "our DFT code", "known_error": "In our tests on 61 crystals, our DFT code and VASP agreed within 0.05 eV on a centre and 1 point on a share nine times in ten, but another choice of orbitals often changes a share by 10 to 60% of itself, and typically moves a centre by 0.1 eV, or by 0.3 for an early metal's d and 0.7 for a metal's p."}, "notes": ["Our DFT code projects the states on free atoms' orbitals, made orthogonal by Löwdin's method, and our own script averages over energy, so counts and shares are approximate.", "A shell's centre is the mean energy of the middle 80% of its filled states, over all its element's atoms, and its marks are the means around their 10% and 90% points. Its count includes its share of the bonds, so a formally empty shell has one too.", "Energies are from the Fermi level, and states are counted down to −12 eV, or −17 for La 5d, Sb 5s, Sb 5p and Se 4p. A shell may have gaps between its marks, so its centre is a mean and needn't be a level. Weight in a distant band can pull a mark far out, and the centre too.", "Densities of states are of both spins, and are converged to about 5%, except beside narrow peaks and in dips. Those at the Fermi level are averaged over about 0.1 eV, so beside a steep edge they take in its tail.", "The rest of the states lies in shells that aren't named, such as most elements' outer s, or in no orbital, as between the atoms. Most metals' empty p shells aren't projected on, so their neighbours' counts and shares take in part of that weight.", "The d shell of La is wide enough to take in part of the neighbours' states, so its weight in the filled states and at the Fermi level can be too high.", "The f shell of La is empty in the free atom, so its count is mixed in from other states, and its weight in the filled states and at the Fermi level depends much on the projection.", "These states are calculated without spin–orbit coupling, which would split Sb 5p and Se 4p."], "structure": {"cell": {"a": 7.86, "b": 9.09, "c": 7.871, "beta": 109.43}, "sites": [["La", "4g", 0.2517, 0.1276, 0.003], ["La", "4g", 0.2547, 0.3777, 0.4992], ["Sb", "2e", 0, 0.1264, 0.25], ["Sb", "2e", 0, 0.6238, 0.25], ["Sb", "2f", 0.5, 0.8733, 0.25], ["Se", "2f", 0.5, 0.377, 0.25]], "relaxed_in": "r²SCAN+rVV10", "starting_structure": "a calculated one from the Alexandria database"}, "values": {"filled_shells": {"La 5d": {"electrons_per_atom": 2.0, "centre_eV": null, "lower_mark_eV": null, "upper_mark_eV": -0.9}, "La 4f": {"electrons_per_atom": 0.2, "centre_eV": -1.94, "lower_mark_eV": -4.5, "upper_mark_eV": -0.6}, "Sb 5s": {"electrons_per_atom": 1.5, "centre_eV": -9.08, "lower_mark_eV": -9.4, "upper_mark_eV": -8.7}, "Sb 5p": {"electrons_per_atom": 3.7, "centre_eV": -2.28, "lower_mark_eV": -3.2, "upper_mark_eV": -1.5}, "Se 4p": {"electrons_per_atom": 4.6, "centre_eV": -4.05, "lower_mark_eV": -4.4, "upper_mark_eV": -3.0}}, "states_at_the_fermi_level_per_eV_per_atom": 0.31, "mean_states_per_eV_per_atom_in_ranges_from_the_fermi_level": {"−1.5 to 0 eV": 0.21, "−0.3 to 0 eV": 0.24, "0 to 0.3 eV": 0.38, "0 to 1.5 eV": 0.88}, "shares_at_the_fermi_level_percent": {"La 5d": 73, "La 4f": 11, "Sb 5p": 10, "Se 4p": 2, "the rest": 4}, "states_at_the_fermi_level_per_eV_per_atom_of_its_element": {"La 5d": 0.45, "La 4f": 0.07, "Sb 5s": 0.002, "Sb 5p": 0.079, "Se 4p": 0.041}}, "ground_state": {"method": "r²SCAN+rVV10", "program": "our DFT code", "energy_above_hull_meV_per_atom": 2, "magnetic_order": "none"}, "notes_on_the_results": {"notes": ["Part of La 5d lies far down, among the s bands, which pull its lower mark down to −7.5 eV, and can pull its centre too, which comes out at −2.78 eV, so neither is given as a value.", "Within 1.5 eV of the Fermi level the density of states, per eV and atom and averaged over about 0.1 eV, is highest (3.14) at the upper end of that range. Within 1.5 eV of the Fermi level it is lowest (0.019) at −0.85 eV."]}, "run_times": {"this_property": ["Our DFT code, r²SCAN+rVV10 single point with density of states (16 atoms, 100 k-points, 648-point k-mesh for the density of states): 2.4 min on 16 vCPUs (AMD EPYC)."]}}